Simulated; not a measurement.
{"formula": "Y3FeSi3", "space_group": "C2/m", "property": "magnetic ground state among collinear orders", "method": {"name": "r²SCAN", "program": "dft", "known_error": "On metals of V to Ni other than oxides and halides in our tests, it told rightly whether a magnet has a net moment or is an antiferromagnet in 82 of 96, made strong magnets' net moments 14% too large on average, and gave moments to 13 of 22 that have no magnetic order. Its competing phases and elements may have used any of our builds. Put on one zero, their energies agreed within 0.13 meV per atom in nine of ten, but about one magnetic run in fifty ended in another state."}, "notes": ["The moments are spins alone, and a site's is that within a sphere whose radius is about 0.4 of its atom's shortest bond.", "A label such as Y1 counts that element's sites, in the structure's order.", "r²SCAN puts the magnetic metals Cr, Fe and Co too low in energy beside many of their compounds, so one that has been made can seem unstable, most of all where that element is among its competing phases.", "Plain r²SCAN's moments in the antiferromagnetic metals that we tested were about right where the measured ones are large, but 1 to 2 μB too high where those are about 2 μB or less. Plain r²SCAN also gives moments, small or large, to many metals that have no magnetic order."], "caution": "Some of these results are doubtful; see the notes after them.", "values": {"magnetic_order": "antiferromagnetic", "kind_of_order_is_decided_in_this_method": true, "net_moment_μB_per_formula_unit": 0.0, "site_moments_μB": {"Y1": [0.04, -0.04], "Fe": [2.39, -2.39]}, "list_of_orders": [{"order": "the ground state's order (spins opposed in half of the Fe–Fe pairs at 3.30 Å, none at 5.11 Å, all at 6.49 Å and none at 10.41 Å)", "energy_meV_per_magnetic_atom": -60}, {"order": "spins opposed in half of the Fe–Fe pairs at 3.30 Å, none at 5.11 Å, none at 6.49 Å and none at 10.41 Å", "energy_meV_per_magnetic_atom": -54}, {"order": "spins opposed in half of the Fe–Fe pairs at 3.30 Å, none at 5.11 Å, all at 6.49 Å and all at 10.41 Å", "energy_meV_per_magnetic_atom": -49}, {"order": "spins opposed in all of the Fe–Fe pairs at 3.30 Å, all at 5.11 Å, all at 6.49 Å and all at 10.41 Å", "energy_meV_per_magnetic_atom": -34}, {"order": "parallel spins", "energy_meV_per_magnetic_atom": 0}]}, "structure": {"cell": {"a": 10.549, "b": 4.2, "c": 13.608, "beta": 110.87}, "sites": [["Y", "4i", 0.0253, 0, 0.3787], ["Y", "4i", 0.1021, 0, 0.9212], ["Y", "4i", 0.2471, 0, 0.2273], ["Fe", "4i", 0.2553, 0, 0.59], ["Si", "4i", 0.359, 0, 0.4565], ["Si", "4i", 0.3877, 0, 0.9245], ["Si", "4i", 0.4499, 0, 0.7628]], "relaxed_in": "r²SCAN", "starting_structure": "a calculated one from the Alexandria database"}, "ground_state": {"method": "r²SCAN", "program": "dft", "energy_above_hull_meV_per_atom": 18}, "notes_on_the_results": {"notes": ["By their coarse meshes of k-points, the list's energies can be several meV off.", "Spins are opposed in half of the Fe–Fe pairs at 3.20 Å and in all at 4.20 Å. The spins form (1 1 −1) layers 1.3 to 2.6 Å apart, two up and two down.", "This is the lowest state found from 14 collinear starts. The list's distances and energies, per Fe, are from rougher runs with fewer k-points, on the structure relaxed from parallel spins. With the two compared states relaxed and with the full k-points, this state lies 91 meV per Fe below parallel spins. The list leaves out further states, from −29 up.", "In its magnetic order, a distortion shifts atoms by up to 0.02 Å, which is averaged out in the structure that is given."]}}